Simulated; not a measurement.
{"formula": "Ti3Mn2Si3", "space_group": "Cmcm", "property": "electric field gradients and quadrupole couplings", "method": {"name": "r²SCAN", "program": "dft", "known_error": "In our tests on 74 crystals, none a known magnet or with a U, 83 quadrupole couplings lay typically 10% from the measured ones, but small ones can be far off, and in four salts with nearly degenerate d orbitals Fe's Mössbauer splittings were mostly 1.6 to 3 times too large."}, "notes": ["The gradients are for atoms at rest. Vzz is the tensor's principal value of largest size. A coupling is the size of eQVzz/h, for the isotope's tabulated quadrupole moment Q (Stone, IAEA, INDC(NDS)-0833, 2021). A site's number counts its element's sites in the structure's order.", "The gradients are those of the magnetic state, whose order, uneven filling of the orbitals or slight distortion can give a site a gradient or an asymmetry that the structure's symmetry forbids. Where it makes a site's atoms differ, the largest is given. An NQR line leaves out the hyperfine field of that order, which would split it.", "The remaining notes are on the crystal's structure and ground state.", "r²SCAN can give a metal moments that are too large, or that the real one lacks, and can choose the wrong order."], "caution": "Some of these results are doubtful; see the notes after them.", "structure": {"cell": {"a": 3.61, "b": 10.262, "c": 12.442}, "sites": [["Ti", "4c", 0, 0.1496, 0.25], ["Ti", "8f", 0, 0.4317, 0.1154], ["Mn", "8f", 0, 0.2716, 0.5841], ["Si", "4c", 0, 0.8501, 0.25], ["Si", "8f", 0, 0.0985, 0.0441]], "relaxed_in": "r²SCAN", "starting_structure": "a guess, made by putting other elements into a known structure and scaling its cell"}, "values": {"sites": {"Ti1": {"Vzz_1e21_V_per_m2": -3.74, "asymmetry": 0.95, "isotope": "49Ti", "quadrupole_coupling_size_MHz": 22.4, "highest_NQR_line_MHz": 4.33}, "Ti2": {"Vzz_1e21_V_per_m2": -1.1, "asymmetry": 0.24, "isotope": "49Ti", "quadrupole_coupling_size_MHz": 6.57, "highest_NQR_line_MHz": 1.4}, "Mn": {"Vzz_1e21_V_per_m2": 0.43, "asymmetry": 0.6, "Vzz_axis": "along a", "isotope": "55Mn", "quadrupole_coupling_size_MHz": 3.46, "highest_NQR_line_MHz": 0.977}, "Si1": {"Vzz_1e21_V_per_m2": 1.87, "asymmetry": 0.58}, "Si2": {"Vzz_1e21_V_per_m2": 1.37, "asymmetry": 0.94}}}, "ground_state": {"method": "r²SCAN", "program": "dft", "energy_above_hull_meV_per_atom": 86, "magnetic_order": "antiferromagnetic"}, "notes_on_the_results": {"notes": ["By Löwdin's projections, Mn's d orbitals hold 5.91 electrons, and dxy + dx²−y² − (dxz + dyz)/2 − dz² is −0.03, with z along the axis of Vzz. These counts move charge from anions to cations, so they compare only between sites with like neighbours, and to about 0.03 electron. A positive imbalance makes Vzz more positive, but uneven p orbitals, which aren't counted, often outweigh it.", "At Ti1, Ti2, Si1 and Si2, a coarser mesh of k-points may change the gradient by up to a quarter, or by 0.04 × 10²¹ V/m² where it is small.", "Where the asymmetry is near 1, Vzz's sign and axis say little."]}, "run_times": {"this_property": ["r²SCAN single point with electric field gradients, 2 runs (32 atoms, spin-polarised): 76 s (120 k-points) and 3.3 min (240 k-points) on 16 vCPUs.", "r²SCAN single point (32 atoms, 198 k-points, spin-polarised): 2.1 min on 16 vCPUs (AMD EPYC).", "Together these used 1.8 vCPU-hours."]}}